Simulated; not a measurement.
{"formula": "K2LiAlF6", "space_group": "Fm-3m", "property": "orbital make-up of the electronic states", "method": {"name": "r²SCAN, with Löwdin's projections of the states", "program": "our DFT code", "known_error": "In our tests on 61 crystals, our DFT code and VASP agreed within 0.05 eV on a centre and 1 point on a share nine times in ten, but another choice of orbitals often changes a share by 10 to 60% of itself, and typically moves a centre by 0.1 eV, or by 0.3 for an early metal's d and 0.7 for a metal's p."}, "notes": ["Our DFT code projects the states on free atoms' orbitals, made orthogonal by Löwdin's method, and our own script averages over energy, so counts and shares are approximate.", "A shell's centre is the mean energy of the middle 80% of its filled states, over all its element's atoms, and its marks are the means around their 10% and 90% points. Its count includes its share of the bonds, so a formally empty shell has one too.", "What a shell has below the lowest energy that is counted, as in the 2s bands of N, O and F, is left out, so its count can be short.", "Energies are from the valence-band top, and states are counted down to −12 eV, or −17 for K 3p. A shell may have gaps between its marks, so its centre is a mean and needn't be a level. Weight in a distant band can pull a mark far out, and the centre too.", "The shares of the highest filled and the lowest empty state are means over any states that are degenerate with them. Those within 0.3 eV can differ, since a flatter band nearby can outweigh that state.", "The remaining notes are on the crystal's structure and ground state.", "The gap of a halide in r²SCAN is typically 25 to 35% too narrow, by our tests."], "caution": "Some of these results are doubtful; see the notes after them.", "values": {"filled_shells": {"K 3p": {"electrons_per_atom": 6.0, "centre_eV": -9.04, "lower_mark_eV": -9.2, "upper_mark_eV": -8.9}, "Al 3p": {"electrons_per_atom": 0.5, "centre_eV": -2.78, "lower_mark_eV": -5.6, "upper_mark_eV": -1.8}, "F 2p": {"electrons_per_atom": 5.8, "centre_eV": -1.39, "lower_mark_eV": -3.1, "upper_mark_eV": -0.3}}, "shares_within_0.3_eV_of_the_valence_band_top_percent": {"F 2p": 99, "the rest": 1}, "shares_within_0.3_eV_of_the_conduction_band_bottom_percent": {"F 2p": 1, "the rest": 98}, "shares_of_the_highest_filled_state_percent": {"F 2p": 100}, "shares_of_the_lowest_empty_state_percent": {"the rest": 100}}, "structure": {"cell": {"a": 7.816}, "sites": [["K", "8c", 0.25, 0.25, 0.25], ["Li", "4a", 0, 0, 0], ["Al", "4b", 0.5, 0.5, 0.5], ["F", "24e", 0.2671, 0, 0]], "relaxed_in": "r²SCAN", "starting_structure": "a measured one from the Crystallography Open Database"}, "ground_state": {"method": "r²SCAN", "program": "our DFT code", "energy_above_hull_meV_per_atom": 0, "magnetic_order": "none"}, "notes_on_the_results": {"notes": ["The highest energy at which K 3p holds most of the states is −8.88 eV, and the next band begins 4.25 eV above that.", "The rest of the states lies in shells that aren't named, such as most elements' outer s, or in no orbital, as between the atoms. At the conduction-band bottom it is so large that the named shells are a poor description. Most metals' empty p shells aren't projected on, so their neighbours' counts and shares take in part of that weight."]}, "run_times": {"this_property": ["Our DFT code, r²SCAN single point with density of states (10 atoms, 6×6×6 k-mesh, 12×12×12 k-mesh for the density of states): 8 s on 4 vCPUs (AMD EPYC)."]}}